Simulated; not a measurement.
{"formula": "BaAg3Si", "space_group": "I4mm", "property": "electric field gradients and quadrupole couplings", "method": {"name": "r²SCAN", "program": "dft", "known_error": "In our tests on 74 crystals, 83 quadrupole couplings of various elements lay typically 10% from the measured ones, and within 25% four times in five, though small ones can be far off."}, "notes": ["The gradients are for atoms at rest. Vzz is the tensor's principal value of largest size. A coupling is the size of eQVzz/h, for the isotope's tabulated quadrupole moment Q (Stone, IAEA, INDC(NDS)-0833, 2021). A site's number counts its element's sites in the structure's order."], "caution": "Some of these results are doubtful; see the notes after them.", "structure": {"cell": {"a": 4.769, "c": 10.194}, "sites": [["Ba", "2a", 0, 0, 0], ["Ag", "2a", 0, 0, 0.3948], ["Ag", "4b", 0, 0.5, 0.2376], ["Si", "2a", 0, 0, 0.6475]], "relaxed_in": "r²SCAN", "starting_structure": "a calculated one from the Alexandria database"}, "values": {"sites": {"Ba": {"Vzz_1e21_V_per_m2": -4.28, "asymmetry": 0.0, "Vzz_axis": "along c (towards a neighbouring Si)", "isotope": "137Ba", "quadrupole_coupling_size_MHz": 24.4, "highest_NQR_line_MHz": 12.2}, "Ag1": {"Vzz_1e21_V_per_m2": -10.8, "asymmetry": 0.0}, "Ag2": {"Vzz_1e21_V_per_m2": -12.3, "asymmetry": 0.84}, "Si": {"Vzz_1e21_V_per_m2": 1.68, "asymmetry": 0.0}}}, "ground_state": {"method": "r²SCAN", "program": "dft", "energy_above_hull_meV_per_atom": 55, "magnetic_order": "none"}, "notes_on_the_results": {"notes": ["At Ag1, Ag2 and Si, a coarser mesh of k-points may change the gradient by up to a quarter, or by 0.04 × 10²¹ V/m² where it is small.", "Where the asymmetry is near 1, Vzz's sign and axis say little.", "The remaining notes are on the crystal's structure and ground state.", "Another structure of this formula, one from OQMD in space group P4/nmm, lies 15 meV per atom below the crystal."]}, "run_times": {"this_property": ["r²SCAN single point with electric field gradients, 2 runs (5 atoms): 26 s (1,600 k-points) and 51 s (3,456 k-points) on 4 vCPUs (AMD EPYC)."]}}